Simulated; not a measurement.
{"material": "Pd(111) on RuO₂(110) (rutile structure)", "family": "metal films on metallic oxides", "design": {"metal": "Pd(111)", "substrate": "RuO2(110)"}, "interface": "Pd(111) on RuO₂(110) (rutile structure)", "metal_structure": "fcc", "model": "A clean film on a clean face, at 0 K. It is strained to a common cell with at least six of its atoms to a layer, and never to a smaller one or a multiple of that, even where the two lattices match, so it usually meets the face at many different sites. The work of adhesion is the work to part them, or twice the metal's surface energy if that is less. The contact angle follows from it by the Young–Dupré equation.", "method": "r²SCAN+rVV10 with PAW at 450 eV, in the DFT code. The learned potential PET-MAD searched for the face's reconstruction and the film's placing, and DFT relaxed the lowest that it found, with the ceramic's lower half held and the film's outer layers rigid. There is no dipole correction. Each material's crystal and surface energy, and an insulator's band edges, were calculated once beforehand, and aren't among this design's timed runs.", "check_against_measurements": {"summary": "No measurement of wetting was found for these crystals, so the values are unchecked. On insulating oxides and halides, the same method's changes were 0.73 J/m² off, against 0.84 for predicting none.", "properties": {}}, "caution": "Some of these results are doubtful; see the notes after them.", "work_of_adhesion_J_per_m2": 1.91, "work_to_part_J_per_m2": 1.91, "work_to_part_before_sides_relax_J_per_m2": 2.28, "work_to_part_by_PET_MAD_J_per_m2": 1.4, "contact_angle_degrees": 89, "metal_surface_energy_J_per_m2": 1.89, "ceramic_surface_energy_mean_of_both_faces_J_per_m2": 1.71, "first_layer_above_highest_ceramic_atom_angstrom": 1.59, "first_layer_to_nearest_ceramic_atom": {"Pd–O": {"least_angstrom": 1.99, "mean_angstrom": 2.42}, "Pd–Ru": {"least_angstrom": 2.68, "mean_angstrom": 3.02}}, "in_the_top_angstrom_of_a_cell_of_the_bare_face": "1 O", "area_angstrom2": 78.4, "film_principal_strains": [0.0372, -0.0391], "angle_as_laid_between_film_shortest_in_plane_bond_and_face_shortest_repeat_degrees": 22.1, "k_mesh": [4, 3, 1], "crystals": ["RuO₂ is indexed in P42/mnm, with a = 4.467 Å, c = 3.104 Å, as DFT relaxed it. It started from the Crystallography Open Database's entry 9007541, which PET-MAD relaxed first."], "structure_relaxed_by_PET_MAD": {"cell_angstrom": [[-6.317, 3.104, 0.0], [-6.317, -9.311, 0.0], [0.0, 0.0, 28.129]], "elements": ["O", "O", "O", "O", "Ru", "Ru", "Ru", "Ru", "Ru", "Ru", "Ru", "Ru", "O", "O", "O", "O", "O", "O", "O", "O", "O", "O", "O", "O", "O", "O", "O", "O", "Ru", "Ru", "Ru", "Ru", "Ru", "Ru", "Ru", "Ru", "O", "O", "O", "O", "O", "O", "O", "O", "O", "O", "O", "O", "O", "O", "O", "O", "Ru", "Ru", "Ru", "Ru", "Ru", "Ru", "Ru", "Ru", "O", "O", "O", "O", "O", "O", "O", "O", "O", "O", "O", "O", "Pd", "Pd", "Pd", "Pd", "Pd", "Pd", "Pd", "Pd", "Pd", "Pd", "Pd", "Pd", "Pd", "Pd", "Pd", "Pd", "Pd", "Pd", "Pd", "Pd", "Pd", "Pd", "Pd", "Pd", "Pd", "Pd", "Pd", "Pd", "Pd", "Pd", "Pd", "Pd", "Pd", "Pd", "Pd", "Pd", "Pd", "Pd", "Pd", "Pd", "Pd", "Pd", "Pd", "Pd", "Pd", "Pd", "Pd", "Pd"], "positions_angstrom": [[-9.477, -6.209, 5.5], [-9.477, -3.105, 5.5], [-3.16, -0.001, 5.5], [-3.16, -3.105, 5.5], [-6.318, -6.209, 6.749], [-6.318, -3.105, 6.749], [-0.001, -0.002, 6.749], [-6.318, -0.002, 6.749], [-9.477, -4.657, 6.582], [-3.16, -4.657, 6.582], [-3.16, 1.551, 6.582], [-3.16, -1.553, 6.582], [-11.432, -4.657, 6.62], [-5.114, -4.657, 6.62], [-5.114, 1.55, 6.62], [-5.114, -1.553, 6.62], [-7.522, -4.658, 6.62], [-7.522, -1.554, 6.62], [-7.522, -7.761, 6.62], [-1.205, -1.554, 6.62], [-9.477, -6.208, 7.896], [-9.477, -3.104, 7.896], [-3.159, -0.001, 7.896], [-3.159, -3.104, 7.896], [-6.317, -6.208, 8.608], [-6.317, -3.104, 8.608], [-0.0, -0.0, 8.608], [-6.317, -0.0, 8.608], [-9.476, -6.208, 9.824], [-9.476, -3.104, 9.824], [-3.159, -0.0, 9.824], [-3.159, -3.104, 9.824], [-6.317, -4.656, 9.824], [-6.317, -1.552, 9.824], [-6.317, -7.76, 9.824], [-6.317, 1.552, 9.824], [-8.246, -4.656, 9.824], [-8.246, -1.552, 9.824], [-8.246, -7.76, 9.824], [-1.929, -1.552, 9.824], [-10.705, -4.656, 9.824], [-4.388, -4.656, 9.824], [-4.388, 1.552, 9.824], [-4.388, -1.552, 9.824], [-6.314, -6.205, 11.07], [-6.316, -3.102, 11.101], [0.003, 0.0, 11.076], [-6.315, -0.004, 11.071], [-9.476, -6.208, 11.735], [-9.462, -3.096, 11.762], [-3.143, -0.01, 11.735], [-3.161, -3.114, 11.763], [-6.313, -6.212, 13.01], [-6.312, -3.106, 13.065], [0.009, -0.005, 13.03], [-6.313, -0.0, 13.013], [-9.48, -4.665, 12.965], [-3.157, -4.656, 13.018], [-3.15, 1.546, 12.941], [-3.141, -1.547, 12.97], [-11.418, -4.656, 13.013], [-5.108, -4.66, 13.074], [-5.094, 1.535, 13.009], [-5.093, -1.535, 13.107], [-7.533, -4.676, 13.093], [-7.52, -1.549, 13.092], [-7.525, -7.751, 13.018], [-1.204, -1.556, 13.013], [-9.574, -6.258, 14.184], [-9.463, -3.162, 14.171], [-3.027, 0.033, 14.193], [-3.171, -3.045, 14.178], [-11.293, -6.278, 15.685], [-14.918, -3.404, 15.957], [-12.331, -3.665, 15.67], [-12.828, -8.662, 15.662], [-16.574, -5.819, 15.978], [-13.894, -6.042, 15.69], [-14.364, -10.998, 15.92], [-18.094, -8.155, 15.728], [-15.43, -8.478, 16.023], [-16.027, -13.256, 16.026], [-19.668, -10.414, 15.727], [-17.074, -10.727, 15.942], [-12.511, -5.293, 17.996], [-9.897, -5.536, 18.149], [-13.552, -2.69, 18.093], [-14.062, -7.589, 18.095], [-11.445, -7.855, 18.077], [-15.117, -5.023, 18.155], [-15.654, -9.98, 18.211], [-12.999, -10.156, 18.079], [-16.706, -7.377, 18.17], [-17.276, -12.272, 18.177], [-14.59, -12.532, 18.175], [-18.305, -9.654, 18.096], [-13.731, -4.258, 20.382], [-11.098, -4.516, 20.382], [-8.466, -4.775, 20.382], [-15.31, -6.586, 20.382], [-12.678, -6.844, 20.382], [-10.046, -7.103, 20.382], [-16.889, -8.913, 20.382], [-14.257, -9.172, 20.382], [-11.625, -9.431, 20.382], [-18.469, -11.241, 20.382], [-15.836, -11.5, 20.382], [-13.204, -11.759, 20.382], [-11.274, -6.154, 22.629], [-14.959, -3.309, 22.629], [-12.327, -3.568, 22.629], [-12.853, -8.482, 22.629], [-16.538, -5.637, 22.629], [-13.906, -5.896, 22.629], [-14.433, -10.81, 22.629], [-18.118, -7.965, 22.629], [-15.486, -8.224, 22.629], [-16.012, -13.138, 22.629], [-19.697, -10.293, 22.629], [-17.065, -10.552, 22.629]]}, "structure_relaxed_by_DFT": {"cell_angstrom": [[-6.317, 3.104, 0.0], [-6.317, -9.311, 0.0], [0.0, 0.0, 28.129]], "elements": ["O", "O", "O", "O", "Ru", "Ru", "Ru", "Ru", "Ru", "Ru", "Ru", "Ru", "O", "O", "O", "O", "O", "O", "O", "O", "O", "O", "O", "O", "O", "O", "O", "O", "Ru", "Ru", "Ru", "Ru", "Ru", "Ru", "Ru", "Ru", "O", "O", "O", "O", "O", "O", "O", "O", "O", "O", "O", "O", "O", "O", "O", "O", "Ru", "Ru", "Ru", "Ru", "Ru", "Ru", "Ru", "Ru", "O", "O", "O", "O", "O", "O", "O", "O", "O", "O", "O", "O", "Pd", "Pd", "Pd", "Pd", "Pd", "Pd", "Pd", "Pd", "Pd", "Pd", "Pd", "Pd", "Pd", "Pd", "Pd", "Pd", "Pd", "Pd", "Pd", "Pd", "Pd", "Pd", "Pd", "Pd", "Pd", "Pd", "Pd", "Pd", "Pd", "Pd", "Pd", "Pd", "Pd", "Pd", "Pd", "Pd", "Pd", "Pd", "Pd", "Pd", "Pd", "Pd", "Pd", "Pd", "Pd", "Pd", "Pd", "Pd"], "positions_angstrom": [[-9.477, -6.209, 5.5], [-9.477, -3.105, 5.5], [-3.16, -0.001, 5.5], [-3.16, -3.105, 5.5], [-6.318, -6.209, 6.749], [-6.318, -3.105, 6.749], [-0.001, -0.002, 6.749], [-6.318, -0.002, 6.749], [-9.477, -4.657, 6.582], [-3.16, -4.657, 6.582], [-3.16, 1.551, 6.582], [-3.16, -1.553, 6.582], [-11.432, -4.657, 6.62], [-5.114, -4.657, 6.62], [-5.114, 1.55, 6.62], [-5.114, -1.553, 6.62], [-7.522, -4.658, 6.62], [-7.522, -1.554, 6.62], [-7.522, -7.761, 6.62], [-1.205, -1.554, 6.62], [-9.477, -6.208, 7.896], [-9.477, -3.104, 7.896], [-3.159, -0.001, 7.896], [-3.159, -3.104, 7.896], [-6.317, -6.208, 8.608], [-6.317, -3.104, 8.608], [-0.0, -0.0, 8.608], [-6.317, -0.0, 8.608], [-9.476, -6.208, 9.824], [-9.476, -3.104, 9.824], [-3.159, 0.0, 9.824], [-3.159, -3.104, 9.824], [-6.317, -4.656, 9.824], [-6.317, -1.552, 9.824], [-6.317, -7.76, 9.824], [-6.317, 1.552, 9.824], [-8.246, -4.656, 9.824], [-8.246, -1.552, 9.824], [-8.246, -7.76, 9.824], [-1.929, -1.552, 9.824], [-10.705, -4.656, 9.824], [-4.388, -4.656, 9.824], [-4.388, 1.552, 9.824], [-4.388, -1.552, 9.824], [-6.316, -6.209, 11.055], [-6.316, -3.105, 11.09], [0.002, -0.001, 11.06], [-6.316, -0.0, 11.058], [-9.473, -6.212, 11.71], [-9.457, -3.092, 11.735], [-3.147, -0.008, 11.709], [-3.166, -3.12, 11.736], [-6.304, -6.216, 13.001], [-6.308, -3.107, 13.057], [0.012, -0.004, 13.008], [-6.312, 0.004, 13.007], [-9.477, -4.676, 12.929], [-3.152, -4.658, 12.987], [-3.147, 1.543, 12.922], [-3.136, -1.54, 12.933], [-11.404, -4.663, 12.97], [-5.094, -4.663, 13.059], [-5.082, 1.535, 12.98], [-5.086, -1.537, 13.091], [-7.531, -4.678, 13.078], [-7.525, -1.55, 13.079], [-7.53, -7.752, 12.985], [-1.211, -1.551, 12.974], [-9.585, -6.258, 14.153], [-9.478, -3.165, 14.115], [-3.015, 0.023, 14.166], [-3.145, -3.044, 14.122], [-11.302, -6.28, 15.614], [-14.922, -3.406, 15.895], [-12.341, -3.674, 15.61], [-12.847, -8.673, 15.615], [-16.596, -5.815, 15.905], [-13.905, -6.051, 15.629], [-14.382, -10.994, 15.838], [-18.103, -8.17, 15.657], [-15.453, -8.504, 15.938], [-16.035, -13.259, 15.933], [-19.688, -10.421, 15.654], [-17.096, -10.756, 15.848], [-12.521, -5.302, 17.913], [-9.908, -5.531, 18.048], [-13.558, -2.691, 18.015], [-14.072, -7.607, 18.006], [-11.451, -7.867, 17.992], [-15.123, -5.031, 18.06], [-15.664, -9.987, 18.11], [-13.009, -10.174, 18.006], [-16.715, -7.384, 18.068], [-17.279, -12.272, 18.083], [-14.594, -12.532, 18.073], [-18.306, -9.663, 18.008], [-13.732, -4.24, 20.274], [-11.1, -4.498, 20.274], [-8.468, -4.757, 20.274], [-15.311, -6.568, 20.274], [-12.679, -6.826, 20.274], [-10.047, -7.085, 20.274], [-16.89, -8.896, 20.274], [-14.258, -9.154, 20.274], [-11.626, -9.413, 20.274], [-18.47, -11.223, 20.274], [-15.838, -11.482, 20.274], [-13.206, -11.741, 20.274], [-11.275, -6.137, 22.52], [-14.96, -3.291, 22.52], [-12.328, -3.55, 22.52], [-12.854, -8.464, 22.52], [-16.54, -5.619, 22.52], [-13.907, -5.878, 22.52], [-14.434, -10.792, 22.52], [-18.119, -7.947, 22.52], [-15.487, -8.206, 22.52], [-16.013, -13.12, 22.52], [-19.698, -10.275, 22.52], [-17.066, -10.534, 22.52]]}, "notes_on_the_results": {"known_limit": "There is no Hubbard U, and no spin unless the metal is a magnet, so the oxide's metal ions at the cut face may be poorly described. "}, "run_times": ["search of a film's placings with PET-MAD (120 atoms): 74 s on 16 vCPUs (AMD EPYC).", "r²SCAN+rVV10 relaxation of a slab, 5 runs (48 to 120 atoms): 77 to 496 s each on 16 vCPUs (AMD EPYC, Intel Xeon)."]}